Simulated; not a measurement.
{"formula": "Cs2TlCu2Cl6", "space_group": "C2/m", "property": "relaxed structure and formation energy", "method": {"name": "r²SCAN+rVV10", "program": "our DFT code"}, "notes": ["A learned potential took the relaxation's first steps, and DFT finished it. No distortion of lower symmetry was looked for, except any that an order of spins or orbitals brings, so the crystal may be unstable against one.", "The values with spin–orbit coupling rest on a further run, with no atom moved and the spins started along c. All the others leave it out. In our tests on six compounds, our DFT code and VASP differed by 0.01 eV per atom on average in the coupling's effect on the formation energy.", "The hull is built from a list of measured and predicted phases of these elements, in the same method. Most of those were relaxed by a learned potential and then loosely by DFT, which in a few left the potential's cell as it was.", "In our tests the cohesive energies of 22 transition metals missed by 0.4 eV per atom on average, and a compound carries its elements' errors in proportion.", "Without spin–orbit coupling, which lowers free atoms of Tl, Pb, Bi and Po, the cohesive energy is too high.", "The states at the Fermi level are averaged over about 0.1 eV.", "A label such as Cl1 counts that element's sites, in the structure's order.", "The formation energy is relative to bcc Cs, hcp Tl, fcc Cu and Cl₂ molecules.", "Our list of phases has no other structure of this formula, so none was compared.", "r²SCAN binds monovalent Cu in halides too weakly against divalent Cu and the metal, by 0.3 to 0.5 eV for each Cu atom in our tests against measurement. So it makes the real CuCl, CuBr and CuI unstable, and halides with less Cu too stable.", "Without a U, r²SCAN+rVV10 can turn an insulating oxide or halide with moments into a metal.", "r²SCAN+rVV10 can give a metal moments that are too large, or that the real one lacks, and can choose the wrong order."], "caution": "Some of these results are doubtful; see the notes after them.", "values": {"formation_energy_eV_per_atom": -1.39, "energy_above_hull_meV_per_atom": 59, "cohesive_energy_eV_per_atom": 3.21, "band_gap_eV": 0.0, "states_at_fermi_level_per_eV_per_atom": 0.6, "unenhanced_sommerfeld_coefficient_mJ_per_K2_per_mol_of_atoms": 1.4, "density_g_per_cm3": 3.9, "volume_Å3_per_atom": 31.38, "magnetic_order": "ferromagnetic", "kind_of_order_is_decided_in_this_method": false, "net_moment_μB_per_formula_unit": 1.0, "formation_energy_with_spin_orbit_eV_per_atom": -1.374, "band_gap_with_spin_orbit_eV": 0.0, "states_at_fermi_level_with_spin_orbit_per_eV_per_atom": 0.6, "dimensions_of_bonding": 3, "is_polar": false, "nearest_neighbours_Å": {"Cu–Cl": 2.19, "Tl–Cl": 3.06, "Cs–Cl": 3.46}, "neighbours": {"Cs": "9 Cl at 3.46 to 3.93 Å [1 more Cl at 4.55 Å]", "Tl": "6 Cl (4 at 3.06 and 2 at 3.10 Å) [TlCl₆ octahedron, angles 77 to 103°]", "Cu": "3 Cl at 2.19 Å and 1 Cu at 2.75 Å [CuCl₃, with angles of 107 and 124°]", "Cl1": "1 Cu at 2.19 Å, 1 Tl at 3.10 Å (Cu–Cl–Tl 179°) and 3 Cs (1 at 3.56 and 2 at 3.74 Å)", "Cl2": "1 Cu at 2.19 Å, 1 Tl at 3.06 Å (Cu–Cl–Tl 123°) and 3 Cs (1 at 3.46, 1 at 3.58 and 1 at 3.93 Å)"}, "lowest_mixture_of_other_formulas": [{"formula": "Cs3Cu3Cl8", "space_group": "C2/c", "share_of_atoms": 0.764, "formation_energy_eV_per_atom": -1.496, "structure_is_by_analogy": true}, {"formula": "TlCl", "space_group": "Pm-3m", "share_of_atoms": 0.182, "formation_energy_eV_per_atom": -1.214, "structure_is_from": "the Materials Project"}, {"formula": "CsCl", "space_group": "Pm-3m", "share_of_atoms": 0.036, "formation_energy_eV_per_atom": -2.341, "structure_is_from": "the Materials Project"}, {"formula": "Cu", "share_of_atoms": 0.018}], "energy_above_that_mixture_meV_per_atom": 59}, "structure": {"cell": {"a": 13.048, "b": 7.323, "c": 8.036, "beta": 115.95}, "sites": [["Cs", "4i", 0.2177, 0, 0.7132], ["Tl", "2a", 0, 0, 0], ["Cu", "4i", 0.4508, 0, 0.3098], ["Cl", "4i", 0.2645, 0, 0.1841], ["Cl", "8j", 0.0554, 0.2597, 0.3268]], "relaxed_in": "r²SCAN+rVV10", "before_relaxation": {"source": "a calculated one from the Alexandria database", "space_group": "C2/m", "cell": {"a": 13.371, "b": 7.39, "c": 8.867, "beta": 116.92}, "sites": [["Cs", "4i", 0.2068, 0, 0.6969], ["Tl", "2a", 0, 0, 0], ["Cu", "4i", 0.4501, 0, 0.2593], ["Cl", "4i", 0.2669, 0, 0.1376], ["Cl", "8j", 0.058, 0.2573, 0.317]]}}, "notes_on_the_results": {"notes": ["The crystal's relaxation moved far from the starting structure.", "Through its 6 Cl, Tl shares corners with 6 Cu. Through its 3 Cl, Cu shares corners with 3 Tl. That count leaves out Cs.", "The magnetic order is undecided, since the lowest states are too close to rank with confidence.", "Its Fermi level lies about 0.2 eV below a gap of about 3.1 eV, with 1 hole between them for every 11 atoms."], "on_the_method": {"known_error": "On compounds with a large volume per atom in our tests, it missed measured formation enthalpies by 0.06 eV per atom and volumes by 1.7% on average. Its competing phases and elements may have used any of our builds. Put on one zero, their energies agreed within 0.13 meV per atom in nine of ten, but about one magnetic run in fifty ended in another state."}}, "run_times": {"relaxation_and_ground_state": ["The learned potential PET-MAD, first guess at the structure, which DFT may not use (11 atoms): 10 s on 4 vCPUs (AMD EPYC).", "Our DFT code, r²SCAN+rVV10 single point, 2 runs (11 atoms): 17 s (96 k-points, light settings) and 20 s (30 k-points, spin-polarised) on 4 vCPUs (Intel Xeon).", "Our DFT code, r²SCAN+rVV10 single point, 22 runs (spin-polarised, light settings): from 4 s (11 atoms, 100 k-points) to 38 s (22 atoms, 48 k-points) on 16 vCPUs, summing to 6.9 min.", "Our DFT code, r²SCAN+rVV10 relaxation, 6 runs (spin-polarised): from 20 s (11 atoms, 120 k-points, 2 steps) to 92 s (22 atoms, 144 k-points, 2 steps) on 16 vCPUs (Intel Xeon), summing to 5.2 min.", "Our DFT code, r²SCAN+rVV10 single point with band energies, 2 runs (11 atoms, 288 k-points, spin-polarised): 20 s (bands at 15 k-points) and 65 s (bands at 198 k-points) on 16 vCPUs (Intel Xeon).", "Our DFT code, r²SCAN+rVV10 single point with density of states (11 atoms, 48 k-points, 384-point k-mesh for the density of states, spin-polarised): 31 s on 16 vCPUs (Intel Xeon).", "Our DFT code, r²SCAN+rVV10+SOC single point with density of states (11 atoms, 48 k-points, 384-point k-mesh for the density of states): 67 s on 16 vCPUs (Intel Xeon).", "Together these used 4.1 vCPU-hours."]}}